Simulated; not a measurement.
{"formula": "Pu2HCl3", "space_group": "C2/m", "property": "band gap", "method": {"name": "HSE06, without phonons or spin–orbit coupling", "program": "dft", "known_error": "We have no test on such magnets, and in our tests on four magnetic dioxides of actinides HSE06 missed the measured gap by 0.3 eV on average."}, "notes": ["The least direct gap is taken within one spin.", "HSE06 with spin–orbit coupling isn't set up here for magnets.", "Spin–orbit coupling, which is left out, splits a partly filled f shell, and may change this gap markedly.", "Coordinates of k are in the reciprocal axes of the conventional cell.", "The remaining notes are on the crystal's structure and ground state.", "A partly filled 5f shell has several states in r²SCAN, and a calculation can end in one that is up to 0.1 eV per atom above the lowest, with another gap and another ranking of the magnetic orders. In our tests, r²SCAN's volumes for metals with moments on plutonium ran from 6% too small to 10% too large.", "The ground state's moments on plutonium are the spins alone, without the orbital moments that spin–orbit coupling brings. The real moments on plutonium, and their order, may be quite different, and in many such metals they vanish.", "DFT can miss strong correlation in the 5f bands of plutonium, so the real states at the Fermi level may be quite different.", "Without a U, r²SCAN can turn an insulating oxide or halide with moments into a metal.", "r²SCAN can give a metal moments that are too large, or that the real one lacks, and can choose the wrong order."], "caution": "The crystal's structure or ground state is in some doubt; see the notes after the results.", "values": {"band_gap_eV": 0.23, "gap_type": "indirect, but nearly direct", "valence_top_at": "zone-boundary point k = (1, 0, 0)", "conduction_bottom_at": "zone-boundary point k = (1, 0, −0.5)", "least_direct_gap_eV": 0.25, "least_direct_gap_at": "zone-boundary point k = (1, 0, 0)", "band_gap_with_spin_orbit_eV": null}, "structure": {"cell": {"a": 15.124, "b": 4.069, "c": 10.397, "beta": 113.73}, "sites": [["Pu", "4i", 0.0913, 0, 0.4529], ["Pu", "4i", 0.36, 0, 0.1885], ["H", "4i", 0.0805, 0, 0.6756], ["Cl", "4i", 0.1561, 0, 0.0127], ["Cl", "4i", 0.2721, 0, 0.3833], ["Cl", "4i", 0.4428, 0, 0.7559]], "relaxed_in": "r²SCAN", "starting_structure": "a calculated one from the Alexandria database"}, "ground_state": {"method": "r²SCAN", "program": "dft", "energy_above_hull_meV_per_atom": 49, "band_gap_eV": 0.0, "band_gap_with_spin_orbit_eV": 0.0, "magnetic_order": "ferromagnetic", "kind_of_order_is_decided_in_this_method": false}, "notes_on_the_results": {"notes": ["Both edges belong to the majority spin.", "The remaining notes are on the crystal's structure and ground state.", "The magnetic order is undecided, since the runs disagree on how the lowest states rank.", "Spin–orbit coupling takes the ground state's density of states at the Fermi level from 0.61 to 0.84 per eV per atom. So large a change may come from a sharp peak, and is then unreliable."]}, "run_times": {"this_property": ["HSE06 single point with band energies, 3 runs (12 atoms, 54 k-points, spin-polarised): from 9.9 min to 22 min (both of those: bands at 14 k-points) on 16 vCPUs (AMD EPYC), summing to 52 min.", "PBEsol+U single point, 2 runs (12 atoms, 12 k-points, spin-polarised): 43 to 55 s each on 4 vCPUs (Intel Xeon).", "PBEsol+U search for the lowest filling of the orbitals (12 atoms, 12 k-points, spin-polarised, light settings): 40 s on 4 vCPUs (Intel Xeon).", "Together these used 14 vCPU-hours."]}}